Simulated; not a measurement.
{"material": "amorphous Ge₃₀Te₅₀S₂₀", "nominal_atomic_percent": {"Ge": 30.0, "S": 20.0, "Te": 50.0}, "how_its_cells_were_made": "A learned potential (a NEP) cooled 6 melts of about 100 atoms (starting temperature 1200 K) at 0.7 K/ps, under 0.3 GPa, and another, PET-MAD, annealed them. VASP, in r²SCAN+rVV10 without spin, then relaxed each glass's atoms and volume at 0 K. The melts were cooled under a load, which was chosen to bring six trial glasses near their measured densities. So fast a quench leaves more disorder than a real glass has, and the composition may really crystallise or unmix.", "cell": "Number 3 of 6. One cell's values scatter about the glass's.", "atoms_in_the_cell": {"Ge": 30, "S": 20, "Te": 50}, "structure": {"method": "A learned potential's quench, last relaxed in r²SCAN+rVV10 by our DFT code.", "cubic_cell_side_angstrom": 14.712, "positions_angstrom": {"Ge": [[4.82, 0.62, 14.54], [13.45, 3.08, 14.12], [3.03, 6.28, 2.2], [8.33, 4.23, 2.72], [11.07, 8.84, 0.48], [6.32, 8.32, 3.69], [12.15, 5.01, 7.2], [5.87, 13.9, 11.28], [0.4, 11.37, 5.13], [9.28, 7.81, 10.04], [2.52, 12.02, 11.82], [5.61, 1.16, 8.52], [8.36, 7.87, 2.33], [6.32, 13.65, 3.15], [8.27, 5.67, 14.4], [13.83, 6.27, 0.67], [12.46, 1.56, 7.24], [2.14, 8.05, 5.33], [9.33, 11.35, 1.51], [13.75, 3.42, 10.4], [7.28, 5.79, 12.12], [4.16, 6.79, 6.1], [12.85, 11.66, 2.79], [12.1, 14.71, 10.38], [6.53, 4.29, 9.15], [14.62, 8.65, 2.56], [0.84, 5.87, 7.76], [1.52, 1.34, 1.61], [7.03, 8.77, 7.22], [2.34, 8.28, 11.15]], "S": [[1.31, 6.62, 3.84], [9.83, 10.7, 14.2], [9.98, 9.47, 2.75], [7.33, 7.86, 11.29], [11.56, 14.47, 8.17], [8.31, 4.39, 10.77], [6.83, 4.6, 1.1], [0.86, 8.14, 7.14], [7.05, 9.84, 5.23], [13.75, 4.72, 5.71], [6.27, 13.77, 9.07], [2.26, 10.19, 4.58], [9.58, 6.11, 2.91], [14.69, 12.81, 3.39], [7.42, 2.38, 8.04], [10.94, 3.18, 7.58], [8.06, 7.87, 0.12], [14.4, 4.21, 1.16], [5.95, 6.39, 4.77], [12.79, 7.15, 2.41]], "Te": [[0.01, 14.42, 10.56], [3.78, 13.16, 3.63], [10.73, 6.87, 6.13], [9.34, 14.57, 13.56], [4.28, 8.78, 2.24], [1.35, 7.59, 0.28], [2.54, 6.01, 9.88], [0.48, 12.86, 7.27], [4.78, 5.31, 12.76], [3.19, 13.01, 7.59], [14.55, 8.72, 12.2], [12.39, 6.51, 13.18], [7.65, 3.46, 5.15], [4.0, 0.8, 6.5], [8.3, 10.31, 9.0], [3.57, 4.26, 6.58], [2.81, 13.73, 1.14], [6.78, 11.46, 1.79], [13.91, 0.73, 0.62], [10.79, 12.96, 11.81], [7.6, 13.74, 5.42], [0.07, 2.1, 8.38], [13.2, 5.89, 9.47], [4.7, 2.65, 10.45], [0.73, 3.5, 12.34], [11.49, 2.37, 11.19], [3.89, 3.4, 3.92], [12.25, 8.93, 8.4], [2.89, 10.46, 9.76], [10.56, 10.81, 7.41], [4.16, 11.25, 13.75], [4.23, 8.03, 13.04], [6.38, 11.5, 12.15], [10.17, 2.58, 1.78], [8.41, 6.49, 7.62], [13.46, 10.57, 10.41], [1.39, 2.16, 4.08], [3.2, 2.86, 0.34], [12.16, 3.74, 3.98], [6.61, 1.09, 1.86], [10.79, 13.24, 2.58], [7.37, 1.2, 12.12], [13.38, 10.44, 0.59], [10.64, 4.27, 14.19], [4.92, 7.79, 8.4], [12.88, 1.15, 4.65], [3.34, 14.49, 11.58], [9.19, 1.18, 4.87], [0.1, 12.51, 12.71], [12.87, 10.02, 4.87]]}}, "density": {"method": "The volume that VASP's r²SCAN+rVV10 gave after the learned potential's quench.", "known_error": "It was about 4% under the measured density in 32 chalcogenide glasses and films.", "g_per_cm3": 4.8}, "thermal_conductivity": {"method": "Calculated by the harmonic theory of Allen and Feldman, in r²SCAN+rVV10 without spin, by our plane-wave PAW DFT code. That relaxed the cell's atoms again at its volume, to 0.003 eV/Å, and found its force constants by perturbation theory, at 300 eV and Γ. They were interpolated to 4×4×4 wavevectors. The long-ranged forces of the Born charges are left out in this cell, where the filled and empty levels at that k-point, which may be a defect's, lie within 0.5 eV, and the levels there are smeared by 0.05 eV. A mode's diffusivity sums its couplings to the others by the heat flux, and we gave that sum's delta function a Gaussian's standard deviation of 0.38 meV, which is four spacings of the lower half of the modes. The modes have Bose–Einstein statistics, and the structure is frozen at every temperature. Anharmonicity, the long free paths of sound waves, any electrons' heat and a film's interfaces are left out.", "known_error": "It usually reads low, and it failed its check on changes. For about 35 chalcogenide glasses and films at room temperature, it gave a median of about 0.75 of the measured value, and 0.6 to 1.15 for eight in ten. Most bulk selenides read about 0.7, as did Ge₂Sb₂Te₅, the best-measured film, while one laboratory's films and two Te-rich glasses mostly read high. It followed the changes among bulk Ge–Ga–Se glasses, but among like tellurides it did worse than assuming none. Other temperatures are unchecked, and many such glasses soften or crystallise below 600 K.", "at_300_k_w_per_m_k": 0.128, "along_x_y_and_z_at_300_k_w_per_m_k": [0.136, 0.117, 0.132], "by_temperature_w_per_m_k": {"100 K": 0.119, "150 K": 0.124, "200 K": 0.127, "250 K": 0.128, "300 K": 0.128, "400 K": 0.129, "500 K": 0.129, "600 K": 0.129}}, "run_times": ["r²SCAN+rVV10 relaxation, perturbation theory and Allen–Feldman sums in our DFT code (100 atoms): 973 s on 16 vCPUs (AMD EPYC)."]}